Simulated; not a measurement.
{"formula": "CaCoNiP2", "space_group": "I-4m2", "property": "magnetic moments under pressure", "method": {"name": "r²SCAN, from cells of slightly less and more volume with the shape and atoms relaxed, at 0 K", "program": "dft", "known_error": "In our tests of r²SCAN on three strongly magnetic metals, the net moment's fall with pressure was within 12% of the measured one in two of them, but three times too small in YFe₂, and in 29 crystals whose d ln m/d ln V was 1 or more, another meta-GGA found no magnetic order in half, and typically differed by a factor of two in the rest."}, "notes": ["The remaining notes are on the crystal's structure and ground state.", "r²SCAN puts the magnetic metals Cr, Fe and Co too low in energy beside many of their compounds, so one that has been made can seem unstable, most of all where that element is among its competing phases.", "r²SCAN can give a metal moments that are too large, or that the real one lacks, and can choose the wrong order."], "structure": {"cell": {"a": 3.851, "c": 9.488}, "sites": [["Ca", "2a", 0, 0, 0], ["Co", "2c", 0, 0.5, 0.25], ["Ni", "2d", 0, 0.5, 0.75], ["P", "4e", 0, 0, 0.3753]], "relaxed_in": "r²SCAN", "starting_structure": "a calculated one from the Open Quantum Materials Database"}, "values": {"log_moment_slope_with_log_volume": 0.97, "hydrostatic_bulk_modulus_GPa": 121}, "ground_state": {"method": "r²SCAN", "program": "dft", "energy_above_hull_meV_per_atom": 8, "magnetic_order": "antiferromagnetic"}, "notes_on_the_results": {"notes": ["With 2% less and more volume (steps of 0.02 in ln V), and the shape and atoms relaxed, in the same magnetic order, the pressure changes by +2.55 and −2.29 GPa, which is a bulk modulus of 121 GPa. Each 1% of volume changes a by 0.31% and c by 0.39%.", "The integral of the spin density's size, which is 0.39 μB per atom, changes by −2.04% when squeezed and by +1.83% when stretched, so d ln m/d ln V is 0.97."]}, "run_times": {"this_property": ["r²SCAN relaxation in a fixed cell, 7 runs (20 atoms, 324 k-points, spin-polarised): from 16 s (1 step) to 78 s (3 steps) on 16 vCPUs, summing to 3.5 min."]}}